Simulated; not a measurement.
{"material": "amorphous SiO₂/largely crystalline HfO₂ with an oxide layer of 50% Ta and 50% V", "family": "dipole layers between amorphous silica and largely crystalline hafnia", "design": {"dopant": "Ta", "codopant": "V", "share": 50}, "added_cations_1e14_per_cm2": {"Ta": 3.63, "V": 3.63}, "method": "Learned potentials made this structure. NEP89 quenched the two films, and PET-MAD relaxed them, and then, with every mass set to 25 u, melted the middle of the stack at 5000 K, held it at 3200 K for 4.5 ps, cooled it to 1400 K in 9 ps and then to 100 K, and relaxed it. r²SCAN at 500 eV (PAW, Γ point, dipole correction) then relaxed it for up to 12 steps, towards 0.12 eV/Å. Atoms tagged 0 stayed where the potentials put them, and those tagged 2 moved as one body. The undoped stacks' and crystalline oxides' values were calculated beforehand in the DFT code, with the same PAW files. A threshold shift is the vacuum step of a blank, which is the same stack with a layer of HfO₂, less this stack's.", "check_against_measurements": "This method missed its check: for six elements, differences between mean shifts were 0.32 V off, where 0.25 was allowed and predicting no change gives 0.44. That supports a large change's direction, and not its size. The other quantities are unchecked. No measured shift was compared for V.", "limits": "There is no silicon channel, gate metal or fixed charge, and the layer was put at the interface by hand. The potentials have no explicit long-range electrostatics. PET-MAD's energies favour large dipoles more than r²SCAN's do, so it probably exaggerates differences between layers. The slab's free faces can set its gap. The melt's height is fixed by an assumed volume for each oxide, which the added thickness mostly repeats.", "note": "This is one small glass. Its step scatters from glass to glass by 0.6 to 1.2 V, depending on the layer, so only the mean of many is a prediction. A state's shares are as the DFT code divides it among the atoms, and another division would give other shares.", "zero_of_the_shifts": "The blank only adds HfO₂ to HfO₂, which should shift nothing, yet its vacuum step lies 0.26 ± 0.05 V from that of the stack with no layer, for an unknown cause. So the zero of these shifts is unsure by about that much, and those from the blank were mostly more negative than the measured ones.", "threshold_shift_of_all_cells_V": {"mean": -0.324, "standard_error": 0.056, "cells": 124, "mean_from_the_stack_with_no_layer": -0.07}, "r2SCAN": {"vacuum_step_hafnia_less_silica_eV": -2.168, "slab_gap_eV": 1.715, "highest_filled_state_shares": {"O": 0.96, "Si": 0.01, "Hf": 0.01, "Ta": 0.01, "V": 0.0}, "lowest_empty_state_shares": {"O": 0.23, "Si": 0.0, "Hf": 0.03, "Ta": 0.0, "V": 0.74}, "threshold_shift_V": 0.273, "largest_force_left_eV_per_angstrom": 0.115, "dopants": {"Ta": {"effective_coordination_number": 4.95, "oxygen_bond_angstrom": 1.937, "share_of_its_oxygens_on_Si": 0.33, "share_of_its_oxygens_on_Hf": 0.52}, "V": {"effective_coordination_number": 3.93, "oxygen_bond_angstrom": 1.746, "share_of_its_oxygens_on_Si": 0.18, "share_of_its_oxygens_on_Hf": 0.53}}, "Si_O_Si_bridges": 42, "oxygens_on_one_Si": 12, "O_O_bonds": 0}, "structure_from_the_learned_potentials": {"cell_angstrom": [10.5, 10.5, 30.0], "elements": "O O O O Si Si O Si Si Si Si O O Si O O O O Si O O O Si O O O Si Si O Si Si Si Si O O O O Si O O O Si O Si O O O O Si O O O O O O Si Si O Si O O O O O Si O O O O Si O O Hf O O O O O O O O O O O O O O Hf O Hf O Hf O O Hf O O O O O Hf Hf O Hf O O O O O Hf O Hf Hf Hf O Hf O Hf O Hf O O O O O O Hf Hf Hf O Hf O O O Hf Hf Hf O O O O Hf Hf O O O O Ta Ta O O V O O O Ta V O O Ta O O O V O O O O O V O O", "tags": "1110011010111111010010010010010001010111011110111000001101001110101001011121111211222112221122121211212122222221122212121212111222121121211211121111111111111111111111111111", "positions_angstrom": [[0.998, 4.377, 13.475], [2.184, 0.591, 10.011], [4.901, 1.087, 16.462], [1.158, 9.436, 7.294], [10.282, 9.322, 8.101], [7.518, 4.754, 11.488], [4.696, 2.337, 13.888], [3.871, 9.848, 6.609], [9.25, 6.699, 13.22], [7.702, 5.45, 6.56], [3.688, 0.268, 9.484], [5.701, 6.253, 13.675], [1.883, 8.632, 10.979], [1.069, 7.394, 11.625], [6.162, 0.363, 12.456], [10.112, 6.295, 14.504], [6.388, 6.367, 6.361], [2.357, 2.259, 12.613], [8.786, 3.986, 8.953], [4.925, 8.612, 6.439], [10.274, 4.539, 8.961], [4.45, 1.598, 8.93], [5.206, 7.167, 7.122], [10.188, 2.301, 12.657], [5.641, 7.363, 8.687], [8.546, 9.056, 5.521], [4.817, 9.986, 12.28], [4.771, 2.083, 7.417], [7.656, 3.997, 5.826], [1.075, 4.881, 9.8], [1.164, 9.407, 5.683], [3.706, 4.853, 8.017], [9.131, 0.048, 5.924], [4.871, 4.902, 9.159], [3.899, 6.18, 7.081], [8.182, 3.727, 10.407], [9.299, 10.493, 7.553], [0.3, 4.866, 14.855], [8.672, 0.022, 12.905], [3.609, 0.073, 13.174], [9.624, 7.906, 7.64], [1.052, 3.175, 12.419], [2.471, 1.587, 15.125], [10.12, 0.726, 13.083], [4.486, 10.029, 10.691], [0.422, 7.996, 5.275], [1.228, 3.75, 10.925], [6.787, 5.974, 10.689], [5.436, 6.257, 9.865], [3.931, 3.467, 7.185], [6.352, 2.299, 7.285], [4.395, 0.877, 6.374], [0.125, 0.099, 5.217], [2.744, 9.601, 5.424], [5.076, 8.447, 12.877], [3.27, 1.565, 13.741], [9.46, 7.758, 6.004], [0.58, 0.019, 12.029], [7.792, 2.586, 6.631], [8.871, 6.288, 5.784], [6.484, 3.931, 12.364], [0.166, 0.475, 14.576], [8.701, 5.444, 12.366], [8.246, 1.367, 5.642], [7.26, 0.285, 13.641], [8.867, 2.793, 7.842], [3.94, 8.95, 16.912], [2.251, 5.004, 8.716], [7.91, 5.144, 8.166], [1.15, 10.029, 10.647], [3.472, 9.816, 8.197], [10.441, 9.604, 9.658], [1.876, 2.598, 19.426], [9.747, 1.613, 16.799], [1.438, 9.516, 24.78], [3.432, 0.392, 18.903], [5.807, 7.602, 19.223], [6.999, 2.652, 17.556], [3.524, 4.012, 18.923], [6.68, 6.018, 24.783], [0.39, 9.474, 20.733], [8.718, 3.778, 19.097], [1.752, 7.766, 22.963], [9.495, 9.521, 24.73], [9.492, 6.026, 24.738], [9.697, 3.844, 15.351], [0.807, 0.896, 19.273], [5.532, 0.769, 24.352], [4.282, 4.276, 22.77], [8.124, 6.022, 23.261], [8.409, 9.501, 21.115], [4.392, 7.898, 20.715], [4.282, 0.769, 22.765], [7.008, 4.271, 22.967], [8.196, 2.741, 15.947], [7.007, 0.77, 22.967], [3.162, 5.968, 20.976], [4.238, 6.028, 24.728], [0.377, 6.091, 20.876], [5.912, 7.35, 15.968], [5.536, 4.27, 24.355], [4.497, 0.744, 20.646], [7.006, 7.77, 22.97], [4.619, 4.296, 20.603], [1.755, 0.769, 22.963], [9.534, 0.77, 22.777], [9.494, 2.52, 24.732], [6.681, 9.52, 24.783], [1.753, 4.272, 22.957], [2.87, 9.518, 23.247], [4.239, 9.521, 24.72], [9.837, 0.794, 20.708], [1.716, 9.535, 19.112], [0.29, 0.768, 24.358], [9.534, 4.272, 22.778], [5.532, 7.769, 24.356], [5.804, 2.656, 20.618], [0.29, 4.269, 24.359], [5.683, 9.52, 20.86], [0.288, 7.767, 24.361], [6.436, 9.616, 17.468], [1.436, 6.015, 24.781], [0.462, 2.603, 20.968], [1.437, 2.522, 24.774], [3.244, 6.217, 17.484], [3.247, 2.495, 21.024], [7.117, 9.469, 19.415], [2.873, 6.02, 23.25], [8.122, 9.52, 23.259], [4.24, 2.521, 24.719], [9.853, 4.255, 20.647], [6.681, 2.52, 24.779], [3.148, 9.629, 21.147], [8.195, 7.656, 19.27], [8.124, 2.52, 23.258], [1.837, 6.226, 19.374], [2.871, 2.521, 23.245], [3.531, 7.248, 14.879], [8.424, 2.474, 21.173], [9.535, 7.767, 22.777], [8.29, 5.932, 21.048], [2.944, 4.203, 16.844], [9.742, 7.782, 20.605], [4.282, 7.768, 22.767], [6.95, 4.115, 15.097], [0.868, 6.318, 10.467], [6.304, 4.845, 19.201], [5.457, 4.057, 14.023], [0.918, 1.039, 16.258], [0.947, 4.382, 19.14], [4.299, 6.755, 10.925], [4.124, 7.35, 16.404], [8.362, 0.749, 19.26], [2.056, 6.904, 12.797], [5.859, 0.782, 19.1], [7.354, 2.445, 19.348], [4.944, 10.482, 17.57], [1.92, 2.464, 17.37], [7.975, 7.506, 13.866], [3.916, 6.617, 12.769], [3.027, 7.953, 19.3], [3.872, 4.816, 12.909], [10.107, 7.693, 12.272], [6.37, 7.817, 14.344], [4.352, 4.437, 15.598], [6.659, 9.531, 14.547], [7.494, 1.492, 14.634], [5.685, 6.133, 21.191], [1.426, 5.038, 15.98], [6.859, 6.277, 19.89], [0.555, 7.72, 18.93], [1.29, 9.964, 17.153]]}, "structure_after_r2SCAN": {"cell_angstrom": [10.5, 10.5, 30.0], "elements": "O O O O Si Si O Si Si Si Si O O Si O O O O Si O O O Si O O O Si Si O Si Si Si Si O O O O Si O O O Si O Si O O O O Si O O O O O O Si Si O Si O O O O O Si O O O O Si O O Hf O O O O O O O O O O O O O O Hf O Hf O Hf O O Hf O O O O O Hf Hf O Hf O O O O O Hf O Hf Hf Hf O Hf O Hf O Hf O O O O O O Hf Hf Hf O Hf O O O Hf Hf Hf O O O O Hf Hf O O O O Ta Ta O O V O O O Ta V O O Ta O O O V O O O O O V O O", "tags": "1110011010111111010010010010010001010111011110111000001101001110101001011121111211222112221122121211212122222221122212121212111222121121211211121111111111111111111111111111", "positions_angstrom": [[1.129, 4.396, 13.18], [2.24, 0.508, 10.079], [5.238, 1.406, 16.576], [1.158, 9.436, 7.294], [10.282, 9.322, 8.101], [7.551, 4.795, 11.463], [4.942, 2.488, 14.014], [3.871, 9.848, 6.609], [9.344, 6.673, 13.223], [7.702, 5.45, 6.56], [3.735, 0.251, 9.503], [5.879, 6.367, 13.782], [1.88, 8.441, 10.741], [1.201, 7.304, 11.667], [6.442, 0.427, 12.456], [10.222, 6.168, 14.461], [6.388, 6.367, 6.361], [2.669, 2.298, 12.618], [8.786, 3.986, 8.953], [4.925, 8.612, 6.439], [10.262, 4.572, 9.051], [4.45, 1.598, 8.93], [5.206, 7.167, 7.122], [10.496, 2.122, 12.63], [5.641, 7.363, 8.687], [8.546, 9.056, 5.521], [5.063, 10.085, 12.303], [4.771, 2.083, 7.417], [7.656, 3.997, 5.826], [1.137, 4.731, 9.826], [1.164, 9.407, 5.683], [3.706, 4.853, 8.017], [9.131, 0.048, 5.924], [4.855, 4.919, 9.18], [3.899, 6.18, 7.081], [8.167, 3.718, 10.406], [9.299, 10.493, 7.553], [0.593, 4.812, 14.649], [8.934, -0.041, 13.052], [3.941, 0.176, 13.311], [9.624, 7.906, 7.64], [1.291, 3.056, 12.3], [2.708, 1.773, 15.18], [10.421, 0.592, 13.182], [4.604, 10.105, 10.739], [0.422, 7.996, 5.275], [1.377, 3.424, 10.732], [6.836, 6.002, 10.648], [5.454, 6.267, 9.87], [3.931, 3.467, 7.185], [6.352, 2.299, 7.285], [4.395, 0.877, 6.374], [0.125, 0.099, 5.217], [2.744, 9.601, 5.424], [5.343, 8.531, 12.867], [3.548, 1.677, 13.819], [9.46, 7.758, 6.004], [0.827, -0.244, 12.155], [7.792, 2.586, 6.631], [8.871, 6.288, 5.784], [6.51, 4.035, 12.394], [0.446, 0.497, 14.703], [8.728, 5.473, 12.349], [8.246, 1.367, 5.642], [7.503, 0.34, 13.682], [8.867, 2.793, 7.842], [4.221, 9.298, 16.99], [2.251, 5.004, 8.716], [7.91, 5.144, 8.166], [1.207, 9.906, 10.644], [3.472, 9.816, 8.197], [10.439, 9.657, 9.667], [2.151, 3.004, 19.533], [9.972, 1.736, 16.928], [1.76, 9.889, 24.906], [3.82, 0.68, 19.008], [6.135, 7.991, 19.368], [7.402, 2.928, 17.62], [3.746, 4.469, 19.055], [7.003, 6.391, 24.909], [0.716, 9.823, 20.891], [8.966, 4.209, 19.236], [2.075, 8.139, 23.089], [9.818, 9.894, 24.856], [9.814, 6.398, 24.863], [10.166, 3.657, 15.239], [1.189, 1.238, 19.467], [5.855, 1.141, 24.477], [4.605, 4.648, 22.896], [8.447, 6.395, 23.387], [8.736, 9.878, 21.244], [4.722, 8.276, 20.845], [4.605, 1.142, 22.891], [7.331, 4.643, 23.093], [8.491, 2.84, 15.919], [7.33, 1.143, 23.093], [3.475, 6.333, 21.122], [4.561, 6.401, 24.854], [0.701, 6.446, 21.019], [6.071, 7.53, 16.085], [5.859, 4.643, 24.48], [4.828, 1.121, 20.746], [7.329, 8.143, 23.095], [4.913, 4.683, 20.707], [2.078, 1.141, 23.089], [9.857, 1.143, 22.903], [9.817, 2.893, 24.858], [7.004, 9.893, 24.909], [2.076, 4.645, 23.083], [3.193, 9.891, 23.373], [4.562, 9.894, 24.846], [10.173, 1.153, 20.842], [2.058, 9.867, 19.277], [0.612, 1.141, 24.484], [9.856, 4.645, 22.904], [5.855, 8.142, 24.481], [6.112, 3.057, 20.662], [0.613, 4.642, 24.484], [6.008, 9.903, 21.0], [0.61, 8.14, 24.487], [6.752, 9.94, 17.598], [1.759, 6.388, 24.907], [0.762, 2.998, 21.078], [1.76, 2.895, 24.9], [3.333, 6.557, 17.472], [3.562, 2.869, 21.121], [7.447, 9.851, 19.551], [3.196, 6.393, 23.376], [8.445, 9.893, 23.385], [4.562, 2.894, 24.845], [10.137, 4.64, 20.765], [7.004, 2.892, 24.904], [3.465, 9.993, 21.257], [8.516, 8.024, 19.404], [8.447, 2.892, 23.383], [2.159, 6.559, 19.508], [3.194, 2.894, 23.371], [3.772, 7.609, 14.912], [8.733, 2.826, 21.288], [9.858, 8.14, 22.903], [8.595, 6.302, 21.174], [3.178, 4.525, 16.889], [10.069, 8.14, 20.73], [4.604, 8.141, 22.893], [7.306, 4.24, 15.056], [1.062, 5.998, 10.782], [6.549, 5.28, 19.27], [5.687, 4.212, 14.141], [1.165, 1.283, 16.34], [1.177, 4.76, 19.216], [4.388, 6.764, 11.006], [4.306, 7.699, 16.46], [8.719, 1.112, 19.382], [2.229, 7.131, 12.9], [6.21, 1.13, 19.22], [7.688, 2.799, 19.431], [5.249, 10.788, 17.674], [2.172, 2.78, 17.472], [8.152, 7.544, 13.957], [4.075, 6.763, 12.863], [3.382, 8.262, 19.407], [3.995, 4.981, 13.177], [10.225, 7.635, 12.27], [6.549, 7.921, 14.418], [4.73, 4.603, 15.819], [6.854, 9.633, 14.61], [7.738, 1.56, 14.669], [6.006, 6.5, 21.326], [1.816, 5.087, 15.649], [7.164, 6.66, 20.005], [0.894, 8.078, 19.086], [1.625, 10.298, 17.326]]}, "run_times": ["melt and quench of 2 cells with the learned potential PET-MAD, 64 runs (172 atoms): 1,992 to 7,139 s each on 4 vCPUs (AMD EPYC, Intel Xeon).", "r²SCAN relaxation, 128 runs (172 atoms): 123 to 1,000 s each on 16 vCPUs (AMD EPYC, Intel Xeon).", "HSE06 single point, 4 runs (172 atoms): 624 to 1,039 s each on 16 vCPUs (AMD EPYC, Intel Xeon)."]}